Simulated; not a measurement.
{"formula": "ZnCr2O4", "space_group": "Fd-3m", "property": "dielectric response", "method": {"name": "r²SCAN+U (U = 1 eV on Cr) finite displacements for the vibrations and the Born charges, by forces and Berry phases, and HSE06 perturbation theory for the electronic permittivity, at 0 K, in its magnetic order and averaged over that order's domains", "program": "dft", "known_error": "In our tests of this method on magnetic insulators in which HSE06 gave a value, most of them with a U, the electronic permittivity was typically 5% from the measured one (12 crystals, whose mean errors reached 10%), and the static one typically 7% (15, many measured at room temperature, whose mean errors reached 21%)."}, "notes": ["The indices and the reflectance, at normal incidence, hold well below the gap and above the vibrations, and the polarisability is by Clausius and Mossotti's relation.", "Tensors have x along a and y in the plane of a and b, and a Born tensor is that of the atom at its site's listed position, with a row for each direction of the field.", "The listed frequencies are harmonic, at Γ and transverse, with each degenerate set given once. Stability away from Γ wasn't calculated.", "The remaining notes are on the crystal's structure and ground state.", "In our tests on oxides, the gap in r²SCAN with a U missed measured ones by 0.5 eV on average, and was about as often too wide as too narrow.", "r²SCAN+U can choose the wrong magnetic order, or give one to a crystal that really has none."], "caution": "Some of these results are doubtful; see the notes after them.", "values": {"static_permittivity": 9.19, "electronic_permittivity": 4.38, "ionic_permittivity": 4.81, "refractive_index": 2.09, "principal_refractive_indices": [2.093, 2.093, 2.093], "birefringence": 0.0, "reflectance_below_the_gap": 0.125, "electronic_polarisability_Å3_per_formula_unit": 9.14, "static_permittivity_tensor": [[9.19, 0, 0], [0, 9.19, 0], [0, 0, 9.19]], "electronic_permittivity_tensor": [[4.38, 0, 0], [0, 4.38, 0], [0, 0, 4.38]], "born_charges_e": [{"site": "Zn", "mean": 2.31}, {"site": "Cr", "mean": 2.97, "tensor": [[2.97, 0.6, 0.6], [0.6, 2.97, 0.6], [0.6, 0.6, 2.97]]}, {"site": "O", "mean": -2.06, "tensor": [[-2.06, 0.02, 0.02], [0.02, -2.06, 0.02], [0.02, 0.02, -2.06]]}], "infrared_active_frequencies_cm-1": [185, 364, 488, 608], "permittivity_that_each_adds": [0.76, 0.37, 3.12, 0.57], "other_optical_frequencies_cm-1": [183, 208, 311, 434, 454, 457, 463, 491, 507, 604, 654, 687], "highest_polar_longitudinal_frequency_cm-1": 716}, "measured": ["The measured highest Raman-active phonon that isn't an LO mode is 688 cm⁻¹, at room temperature, by Raman scattering, on a single crystal (Kant et al., Physical Review B, 2009).", "A measured frequency includes anharmonicity, which a harmonic one leaves out, and a mode that the measurement doesn't see can lie higher.", "Measured: highest zone-centre phonon 692 cm⁻¹ (cubic spinel, single crystal, Raman scattering).", "Measured: highest zone-centre phonon 688 cm⁻¹ (cubic spinel, single crystal, 300 K, Raman scattering).", "Measured: highest zone-centre phonon 684 cm⁻¹ (cubic normal spinel, powder, 300 K, Raman)."], "structure": {"origin_choice": 2, "cell": {"a": 8.33}, "sites": [["Zn", "8a", 0.125, 0.125, 0.125], ["Cr", "16d", 0.5, 0.5, 0.5], ["O", "32e", 0.2611, 0.2611, 0.2611]], "relaxed_in": "r²SCAN+U (U = 1 eV on Cr)", "starting_structure": "a measured one from the Crystallography Open Database"}, "ground_state": {"method": "r²SCAN+U", "program": "dft", "energy_above_hull_meV_per_atom": 0, "magnetic_order": "antiferromagnetic"}, "notes_on_the_results": {"notes": ["Perturbation theory here doesn't take r²SCAN with spin, so the electronic permittivity is HSE06's, on the same structure. The field's k-mesh was a little too coarse. So HSE06's response is corrected by half of the change that PBEsol+U shows from that mesh to a converged one, since HSE06's electronic permittivity changed by about that share in our tests. Uncorrected, the mean electronic permittivity is 4.32.", "Of the 4.81 that the ions add to the mean permittivity, 3.12 comes from the vibration at 488 cm⁻¹ (kinetic energy 67% O and 33% Cr), 0.76 from that at 185 cm⁻¹ (57% Zn, 29% Cr and 14% O) and 0.57 from that at 608 cm⁻¹ (77% O and 22% Cr). The polar vibrations' mean frequency, weighted by what each adds and taken over inverse squares, is 349 cm⁻¹.", "The lowest optical vibration's kinetic energy is 95% Zn, and the highest one's 100% O.", "The structure's symmetry forbids piezoelectricity.", "For comparison, the crystal was relaxed again and calculated wholly in PBEsol, with a U of 2.8 eV on Cr. Its volume there is 0.6% smaller. That gives a mean electronic permittivity of 5.23 and a static one of 9.85, with the lowest vibration at 178 cm⁻¹. That relaxation, and any run in PBEsol with phonons or Berry phases, count in this record's times, but not in its values.", "The remaining notes are on the crystal's structure and ground state.", "In its magnetic order, a distortion strains the crystal by up to 0.2%, which is averaged out in the structure that is given."]}, "run_times": {"this_property": ["r²SCAN+U finite-difference Γ-point phonons with their ground state (28 atoms, 36 k-points, spin-polarised): 18 min on 16 vCPUs (Intel Xeon).", "r²SCAN+U single point with Berry-phase polarisation (28 atoms, 48 k-points, spin-polarised): 2.2 min on 4 vCPUs (AMD EPYC).", "r²SCAN+U single point with Berry-phase polarisation, 11 runs (28 atoms, 48 k-points, spin-polarised): 72 s to 2.1 min each on 16 vCPUs (AMD EPYC), summing to 17 min.", "HSE06 single point (28 atoms, 8 k-points, spin-polarised): 3.0 min on 16 vCPUs (Intel Xeon).", "HSE06 DFPT permittivity and Born charges with their ground state (28 atoms, 8 k-points, spin-polarised): 12 min on 16 vCPUs (AMD EPYC).", "PBEsol+U single point, 3 runs (28 atoms, spin-polarised): from 34 s (36 k-points) to 2.2 min (150 k-points) on 4 vCPUs (Intel Xeon), summing to 4.1 min.", "PBEsol+U single point with band energies, 6 runs (28 atoms, 150 k-points, spin-polarised): from 28 s (bands at 34 k-points) to 99 s (bands at 19 k-points) on 16 vCPUs, summing to 5.5 min.", "PBEsol+U DFPT permittivity and Born charges with their ground state (28 atoms, 8 k-points, spin-polarised): 2.1 min on 4 vCPUs (AMD EPYC).", "PBEsol+U DFPT permittivity and Born charges with their ground state (28 atoms, 64 k-points, spin-polarised): 4.0 min on 16 vCPUs (AMD EPYC).", "PBEsol+U relaxation (28 atoms, 36 k-points, spin-polarised, 4 steps): 97 s on 16 vCPUs (Intel Xeon).", "PBEsol+U DFPT Γ-point phonons, permittivity and Born charges with their ground state (28 atoms, 64 k-points, spin-polarised): 37 min on 16 vCPUs (Intel Xeon).", "Together these used 27 vCPU-hours."]}}